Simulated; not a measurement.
{"material": "I4₁/amd TiO₂(112) on Fm-3m Ni(100)", "what": "A dielectric film's permittivity, and the inverse capacitance of its ideal interface, calculated in r²SCAN+rVV10", "check_against_measurements": "The interface capacitance from this method failed its check against measurements, so it is only an ideal, abrupt interface's and shouldn't be taken for a real device's. On six measured capacitors it did worse than guessing, being about 60 m²/F too low for two of amorphous Al₂O₃, for which sapphire stood in, and from 7 too low to 9 too high for the others. The permittivities were far better than guessing, but also missed the bars that were set beforehand: the static one through a few crystals with soft modes, and the electronic one narrowly.", "cell": {"method": "Both lattices are from r²SCAN+rVV10 in VASP, and the electrode is strained to fit the film. This is the pair's smallest fit, whose faces needn't be those that would grow. The learned potential PET-MAD, with D3's dispersion, relaxed 32 placings and chose the endings and how the two lie. The potential has no spin, so it held the electrode rigid, with stand-ins for any Fe or Co. r²SCAN+rVV10 in our DFT code then relaxed the stack to 0.01 eV/Å, within any symmetry that it nearly had, and with the electrode's last 3 Å held where that potential left it. In DFT the electrode started as a ferromagnet. It wasn't searched for unstable modes, and nothing tests whether the two would react.", "film": {"bulk_lattice_lengths_A": [3.785, 3.785, 9.516], "atoms": 60, "thickness_between_outer_atoms_A": 22.8, "plane_at_the_interface_before_relaxing": "2 O"}, "electrode": {"bulk_lattice_lengths_A": [3.469, 3.469, 3.469], "atoms": 30, "thickness_between_outer_atoms_A": 8.9, "plane_at_the_interface_before_relaxing": "5 Ni", "strain_in_the_plane": "−0.5% and −2.4%"}, "shortest_distance_across": "1.91 Å, from the electrode's Ni to the film's O"}, "with_frozen_ions": {"method": "r²SCAN+rVV10, with electrons and then holes drawn in by a charged sheet over the film. The ions are frozen.", "program": "our DFT code", "no_value": "The gate changed the filling of the film's own levels by more than our limit, which is 2% of the added carriers, with both electrons and holes. That says nothing of a real stack's leakage, since this functional's gaps are too narrow and the levels may belong to the film's cut faces."}, "bulk_crystal": {"method": "The dielectric response of the film's bulk crystal in r²SCAN+rVV10, along the film's normal, at 0 K and in a fixed cell", "program": "our DFT code", "known_error": "Against measurements, the electronic value was 5% too high on average (41 crystals). The static one was a median of 5% off (43), but up to 60% too high where a mode is soft, and over three times too high in rutile.", "pressure_at_this_lattice_GPa": -1.0, "static_permittivity": 50.9, "electronic_permittivity": 6.07}, "structure": {"about": "As relaxed above. The first 60 atoms are the film's.", "cell_in_the_plane_A": [[5.353, 0.0], [0.0, 5.459]], "symbols": "O O Ti Ti O O O O Ti Ti O O O O Ti Ti O O O O Ti Ti O O O O Ti Ti O O O O Ti Ti O O O O Ti Ti O O O O Ti Ti O O O O Ti Ti O O O O Ti Ti O O Ni Ni Ni Ni Ni Ni Ni Ni Ni Ni Ni Ni Ni Ni Ni Ni Ni Ni Ni Ni Ni Ni Ni Ni Ni Ni Ni Ni Ni Ni", "positions_A": "4.08 2.14 39.09; 5.24 4.87 39.09; 4.20 3.66 38.11; 5.13 0.93 38.11; 0.01 2.82 37.08; 3.96 0.09 37.08; 1.34 0.73 36.88; 2.63 3.46 36.88; 1.40 2.40 35.83; 2.57 5.13 35.83; 2.67 1.40 34.86; 1.30 4.13 34.86; 3.97 4.78 34.47; 0.00 2.05 34.47; 4.04 1.03 33.51; 5.29 3.76 33.51; 5.33 5.50 32.54; 3.99 2.77 32.54; 1.31 3.46 32.16; 2.66 0.73 32.16; 1.34 5.18 31.20; 2.63 2.45 31.20; 2.66 4.18 30.22; 1.31 1.45 30.22; 3.99 2.14 29.84; 5.34 4.87 29.83; 4.01 3.86 28.88; 5.32 1.13 28.88; 5.33 2.86 27.90; 3.99 0.13 27.90; 1.31 0.82 27.51; 2.66 3.55 27.51; 1.33 2.55 26.56; 2.65 5.28 26.56; 2.66 1.55 25.57; 1.31 4.28 25.57; 3.99 4.96 25.18; 5.34 2.23 25.18; 4.00 1.24 24.24; 5.32 3.97 24.24; 5.33 0.23 23.24; 3.99 2.96 23.24; 1.31 3.65 22.85; 2.65 0.92 22.87; 1.33 5.38 21.92; 2.65 2.66 21.92; 2.69 4.38 20.94; 1.31 1.65 20.91; 3.99 2.31 20.52; 0.00 5.04 20.51; 4.01 4.04 19.60; 5.32 1.31 19.59; 5.25 3.00 18.50; 4.08 0.27 18.49; 1.33 0.99 18.23; 2.61 3.77 18.31; 1.37 2.82 17.34; 2.63 0.09 17.31; 2.69 1.78 16.33; 1.44 4.38 16.24; 2.08 3.05 6.00; 2.61 4.69 7.76; 2.08 3.05 9.53; 2.61 4.69 11.29; 2.08 3.05 13.05; 2.68 4.68 14.79; 3.15 0.87 6.00; 3.69 2.51 7.76; 3.15 0.86 9.53; 3.68 2.51 11.29; 3.15 0.87 13.05; 3.75 2.48 14.87; 5.29 1.96 6.00; 0.47 3.60 7.76; 5.29 1.96 9.53; 0.47 3.60 11.29; 5.30 1.97 13.06; 0.40 3.61 14.84; 1.01 5.24 6.00; 1.54 1.42 7.76; 1.01 5.24 9.53; 1.55 1.42 11.29; 1.01 5.25 13.05; 1.48 1.44 14.83; 4.22 4.14 6.00; 4.76 0.32 7.76; 4.22 4.14 9.53; 4.75 0.32 11.29; 4.21 4.13 13.06; 4.75 0.33 14.72"}, "run_times": ["structure search with the learned potential PET-MAD and D3 (90 atoms): 148 s on 16 vCPUs (AMD EPYC).", "r²SCAN+rVV10 relaxation of the stack in our DFT code (90 atoms): 1,076 s on 16 vCPUs (AMD EPYC).", "r²SCAN+rVV10 gating of the stack with frozen ions in our DFT code, 2 runs (90 atoms): 951 to 1,051 s each on 32 vCPUs (AMD EPYC).", "r²SCAN+rVV10 dielectric response of the bulk crystal in our DFT code (6 atoms): 31 s on 16 vCPUs (AMD EPYC)."]}